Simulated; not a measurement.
{"material": "amorphous Si₆₄Ca₂₈B₈ oxide", "family": "silicate glasses and oxynitrides", "design": {"base": "Si", "second": "B", "second_percent": 8, "third": "Ca", "third_percent": 28, "fourth": null, "fourth_percent": 0, "nitrogen": 0}, "nominal_atomic_percent": {"B": 2.99, "Ca": 10.45, "O": 62.69, "Si": 23.88}, "method": "One cell of this glass, which learned potentials quenched from the melt and DFT then relaxed. One cell's values scatter about the glass's. Springs kept the hot anions from pairing. So fast a quench leaves more disorder than a real glass has, and the composition may really crystallise or unmix. VASP then calculated the cells in r²SCAN+rVV10 at one k-point, without spin. A cell counts as relaxed if no force is over 0.15 eV/Å. A learned potential proposes how the ions follow a strain or a field, and directions in which it slides are pinned. That can leave one cell's modulus a fifth too high. The moduli are Voigt's averages, an upper bound. Neighbours are counted within 1.32 times the cation's usual distance to its three nearest anions, and their means are over the cations. The mean bond length averages each kind of bond's median. The formation energy is from the elements' crystals and molecules, whose runs had their own cutoff and k-meshes, with no correction. The electrons' responses are plain r²SCAN's. The spectrum is of independent electrons on a finer mesh, with the empty bands raised by HSE06's shift. Tauc's line is fitted where α is 30,000 to 200,000 per cm, and no gap is given where it ends well below the cells' lowest transitions. The index is at 633 nm, from ε∞ in a finite field, with that spectrum's dispersion.", "check_against_measurements": {"summary": "Against measurements on dense films and bulk glasses of oxides and oxynitrides, this method's mean error, and its root-mean-square error in a change, were: density 1% low and 5% (45 cases); Young's modulus 18% low and 21% (29 cases); index 1% high and 3% (34 cases); dielectric constant κ 3% low and 37% (76 cases); Tauc gap 13% low and 23% (31 cases, and 1 with no value). Over amorphous materials of all sorts, they were 1% high and 2% for 50 bond lengths, and 1% high and 13% for 53 coordination numbers. No formation energy or thermal conductivity was compared.", "properties": {"density": {"bar": "met", "least_change_taken_as_resolved": "12%"}, "Young's modulus": {"bar": "missed, with an error in a change of 21% (23% among films), against a bar of 11% and 64% for predicting no change", "least_change_taken_as_resolved": "26%"}, "refractive index": {"bar": "missed, with an error in a change of 4.1% among films, against a bar of 3.5% and 19% for predicting no change", "least_change_taken_as_resolved": "7%"}, "dielectric constant κ": {"bar": "missed, with an error in a change of 37% (45% among films), against a bar of 15% and 90% for predicting no change", "least_change_taken_as_resolved": "45%"}, "Tauc gap": {"bar": "missed, with an error in a change of 23%, against a bar of 9% and 39% for predicting no change", "least_change_taken_as_resolved": "26%"}, "mean bond length": {"bar": "missed, with an error in a change of 2.7% among films, against a bar of 2% and 22% for predicting no change", "least_change_taken_as_resolved": "4%"}, "mean coordination number": {"bar": "missed, with an error in a change of 13% (15% among films), against a bar of 10% and 69% for predicting no change", "least_change_taken_as_resolved": "17%"}}}, "atoms_in_the_cell": {"B": 2, "Ca": 11, "O": 62, "Si": 24}, "density_g_per_cm3": 2.717, "youngs_modulus_gpa": 76.501, "mean_coordination": 4.73, "mean_bond_length_angstrom": 1.931, "formation_energy_ev_per_atom": -3.078, "static_dielectric_constant": 6.611, "refractive_index": 1.598, "tauc_gap_ev": 6.575, "bulk_modulus_gpa": 52.436, "shear_modulus_gpa": 30.434, "electronic_dielectric_constant": 2.517, "hse06_gap_between_levels_at_gamma_ev": 5.886, "failures": [], "structure_from_the_learned_potential": {"cubic_cell_side_angstrom": 10.946, "positions_angstrom": {"B": [[3.494, 3.385, 1.026], [2.95, 6.744, 8.563]], "Ca": [[9.4, 6.479, 2.599], [4.971, 10.925, 4.387], [1.76, 0.995, 4.118], [1.067, 4.1, 2.505], [4.942, 7.325, 0.25], [4.308, 4.413, 9.576], [6.215, 1.367, 0.885], [0.876, 8.406, 1.404], [9.478, 10.225, 10.32], [0.737, 9.798, 7.822], [2.393, 3.694, 6.507]], "O": [[5.307, 9.127, 2.197], [3.97, 1.864, 7.545], [2.404, 4.085, 0.442], [6.013, 5.375, 0.104], [7.853, 4.751, 9.327], [7.672, 10.402, 0.941], [0.576, 7.431, 3.388], [9.561, 4.19, 5.408], [3.115, 8.464, 1.043], [9.817, 1.716, 0.739], [0.477, 10.561, 0.587], [10.067, 6.56, 9.46], [9.767, 3.951, 2.358], [5.776, 6.573, 2.882], [6.549, 1.334, 6.846], [9.885, 1.597, 4.577], [9.738, 6.562, 4.897], [9.54, 8.549, 1.197], [2.196, 3.759, 8.782], [9.798, 8.864, 8.445], [7.698, 3.297, 0.673], [5.557, 7.654, 7.255], [3.097, 5.955, 7.407], [1.394, 5.972, 5.585], [3.318, 7.955, 5.753], [1.262, 1.94, 10.522], [2.064, 7.766, 8.171], [3.185, 10.508, 2.912], [5.024, 6.016, 5.311], [7.669, 8.412, 2.908], [6.023, 3.24, 8.426], [8.592, 2.523, 8.31], [4.341, 10.661, 0.359], [9.071, 0.466, 6.813], [4.533, 10.487, 6.487], [5.328, 1.567, 2.854], [10.518, 0.645, 8.876], [0.78, 8.186, 6.05], [7.501, 0.187, 4.81], [3.468, 3.506, 2.413], [1.939, 0.369, 6.487], [7.554, 5.752, 4.538], [7.559, 7.768, 9.004], [10.909, 4.22, 10.303], [3.222, 10.615, 8.772], [0.256, 6.209, 1.007], [5.424, 9.139, 9.406], [0.999, 3.193, 4.701], [1.056, 1.802, 2.183], [3.581, 6.54, 9.701], [8.898, 6.549, 7.117], [7.545, 4.532, 6.711], [5.591, 0.782, 9.317], [8.096, 1.84, 2.715], [10.803, 2.456, 6.89], [3.699, 2.294, 4.747], [5.631, 4.0, 3.771], [9.302, 10.445, 3.083], [7.124, 9.744, 7.261], [4.447, 2.838, 0.292], [5.666, 8.502, 4.711], [8.745, 5.649, 0.51]], "Si": [[5.519, 1.758, 7.995], [7.559, 0.133, 6.464], [8.523, 9.507, 1.961], [8.701, 0.806, 3.809], [8.666, 5.522, 5.813], [7.59, 3.775, 8.096], [4.545, 10.502, 9.7], [4.541, 2.804, 3.478], [2.112, 7.166, 6.556], [6.016, 5.487, 4.149], [9.123, 7.421, 8.457], [6.438, 8.608, 8.197], [7.476, 4.786, 10.901], [3.811, 9.739, 1.677], [8.971, 2.78, 1.651], [4.86, 7.551, 5.814], [10.505, 2.923, 5.339], [0.481, 1.199, 0.813], [0.314, 7.084, 4.904], [1.423, 3.489, 10.134], [10.292, 5.663, 10.774], [3.353, 0.311, 7.199], [6.113, 8.14, 3.187], [9.806, 1.55, 7.814]]}}, "structure_relaxed_by_dft": {"cubic_cell_side_angstrom": 10.917, "positions_angstrom": {"B": [[3.49, 3.364, 1.011], [2.939, 6.732, 8.574]], "Ca": [[9.383, 6.466, 2.593], [4.955, 10.902, 4.377], [1.751, 0.997, 4.103], [1.079, 4.12, 2.488], [4.937, 7.297, 0.288], [4.283, 4.401, 9.539], [6.205, 1.358, 0.861], [0.885, 8.369, 1.391], [9.457, 10.198, 10.3], [0.734, 9.79, 7.801], [2.396, 3.697, 6.482]], "O": [[5.294, 9.118, 2.201], [3.949, 1.873, 7.516], [2.394, 4.066, 0.431], [5.984, 5.343, 0.115], [7.833, 4.756, 9.297], [7.647, 10.374, 0.943], [0.589, 7.409, 3.38], [9.527, 4.188, 5.369], [3.109, 8.434, 1.05], [9.801, 1.695, 0.723], [0.494, 10.514, 0.583], [10.049, 6.528, 9.43], [9.749, 3.939, 2.341], [5.742, 6.564, 2.864], [6.535, 1.337, 6.812], [9.873, 1.591, 4.561], [9.708, 6.559, 4.885], [9.513, 8.506, 1.187], [2.184, 3.755, 8.743], [9.774, 8.847, 8.438], [7.685, 3.278, 0.654], [5.552, 7.613, 7.244], [3.098, 5.947, 7.409], [1.38, 5.959, 5.597], [3.303, 7.943, 5.75], [1.279, 1.916, 10.477], [2.045, 7.752, 8.176], [3.164, 10.479, 2.923], [4.987, 5.986, 5.288], [7.654, 8.393, 2.917], [6.002, 3.24, 8.399], [8.558, 2.515, 8.3], [4.314, 10.641, 0.364], [9.053, 0.466, 6.798], [4.519, 10.462, 6.481], [5.322, 1.544, 2.827], [10.497, 0.653, 8.862], [0.771, 8.178, 6.044], [7.492, 0.169, 4.789], [3.47, 3.495, 2.399], [1.917, 0.375, 6.456], [7.524, 5.764, 4.52], [7.538, 7.745, 9.007], [10.865, 4.188, 10.271], [3.188, 10.6, 8.748], [0.269, 6.17, 1.014], [5.387, 9.111, 9.386], [1.007, 3.201, 4.679], [1.062, 1.809, 2.167], [3.569, 6.527, 9.712], [8.859, 6.541, 7.101], [7.518, 4.522, 6.677], [5.574, 0.776, 9.282], [8.081, 1.827, 2.7], [10.769, 2.471, 6.872], [3.706, 2.273, 4.732], [5.641, 3.979, 3.741], [9.303, 10.409, 3.068], [7.1, 9.719, 7.257], [4.436, 2.811, 0.267], [5.656, 8.477, 4.715], [8.719, 5.639, 0.517]], "Si": [[5.501, 1.757, 7.962], [7.541, 0.124, 6.445], [8.505, 9.473, 1.957], [8.691, 0.797, 3.795], [8.634, 5.52, 5.79], [7.563, 3.774, 8.07], [4.514, 10.479, 9.675], [4.544, 2.786, 3.458], [2.102, 7.156, 6.562], [5.99, 5.472, 4.126], [9.097, 7.402, 8.445], [6.417, 8.58, 8.191], [7.454, 4.773, 10.871], [3.794, 9.72, 1.681], [8.956, 2.762, 1.634], [4.842, 7.522, 5.807], [10.481, 2.929, 5.316], [0.497, 1.185, 0.801], [0.314, 7.073, 4.899], [1.414, 3.468, 10.096], [10.266, 5.637, 10.747], [3.33, 0.322, 7.173], [6.098, 8.127, 3.188], [9.782, 1.556, 7.799]]}}, "run_times": ["melt and quench on the learned potential PET-MAD-S 1.6 (with VASP's single points, to correct its pressure), 6 runs (99 to 102 atoms): 5,075 to 7,399 s each on 4 vCPUs (AMD EPYC, Intel Xeon).", "r²SCAN+rVV10 relaxation in VASP, 6 runs (99 to 102 atoms): 277 to 1,961 s each on 16 vCPUs (AMD EPYC, Intel Xeon).", "r²SCAN response to a field in VASP, 4 runs (99 to 102 atoms): 780 to 2,984 s each on 16 vCPUs (AMD EPYC, Intel Xeon).", "r²SCAN+rVV10 force constants in VASP, 4 runs (99 to 102 atoms): 518 to 1,382 s each on 16 vCPUs (AMD EPYC, Intel Xeon).", "r²SCAN+rVV10 elastic constants in VASP, 6 runs (99 to 102 atoms): 685 to 1,883 s each on 16 vCPUs (AMD EPYC, Intel Xeon).", "HSE06 levels in VASP, 4 runs (99 to 102 atoms): 203 to 298 s each on 16 vCPUs (AMD EPYC).", "r²SCAN optical spectrum in VASP, 4 runs (99 to 102 atoms): 690 to 926 s each on 16 vCPUs (AMD EPYC)."]}